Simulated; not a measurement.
{"formula": "ScSi4B18C", "space_group": "C2/m", "property": "Seebeck coefficient against doping and temperature", "of": {"carriers": "electrons"}, "method": {"name": "Boltzmann equation at a constant relaxation time, on HSE06's bands with spin–orbit coupling, as our own script fitted them to its levels and r²SCAN's", "program": "The DFT code and BoltzTraP2 26.3.1", "known_error": "In our only tests with gaps over 1 eV in r²SCAN, on three oxides and TiCoSb, whose gaps reach 2.2 eV, it fell short of all 14 measured coefficients, typically by a third."}, "notes": ["BoltzTraP2 interpolated the bands from 349 k-points that symmetry leaves distinct, and misses further points near the edges by about 3 meV.", "Each mass is that of one parabolic band with as many electrons and the same conductivity or Seebeck coefficient.", "The values without an axis are for grains of all orientations side by side. In so low a symmetry the axes are the conductivity's principal ones, which are found anew at each doping and temperature.", "While one sign of carrier conducts, the coefficient depends on how the relaxation time changes with energy, and not on its length. The second set of values has scattering in proportion to the density of states, which in doped crystals missed measurements by more, nearly always falling short, and sometimes had the wrong sign.", "Doping only moves the Fermi level in the static crystal's bands, which is crude at 10²¹ per cm³. Phonon drag and polarons are left out, and whether the crystal can be so doped or so heated isn't calculated.", "The remaining notes are on the crystal's structure and ground state.", "In an intermetallic compound, boride, carbide or silicide of a transition metal, the gap in r²SCAN can be too wide as well as too narrow."], "caution": "Some of these results are doubtful; see the notes after them.", "values": {"seebeck_coefficient_microvolt_per_K": null}, "structure": {"cell": {"a": 12.193, "b": 9.961, "c": 7.83, "beta": 104.95}, "sites": [["Sc", "4e", 0.25, 0.25, 0], ["Si", "4i", 0.0715, 0, 0.9273], ["Si", "4i", 0.2357, 0, 0.1572], ["Si", "8j", 0.0403, 0.1932, 0.7575], ["B", "4i", 0.376, 0, 0.0627], ["B", "4i", 0.4881, 0, 0.7694], ["B", "8j", 0.035, 0.356, 0.9135], ["B", "8j", 0.1101, 0.41, 0.1265], ["B", "8j", 0.118, 0.2045, 0.393], ["B", "8j", 0.142, 0.3705, 0.4881], ["B", "8j", 0.1574, 0.2192, 0.6246], ["B", "8j", 0.1972, 0.3235, 0.3007], ["B", "8j", 0.2117, 0.0851, 0.5219], ["B", "8j", 0.2386, 0.1537, 0.325], ["C", "4i", 0.4482, 0, 0.5509]], "relaxed_in": "r²SCAN", "starting_structure": "a guess, made by putting other elements into another crystal's structure, and relaxing or resizing it with learned potentials"}, "ground_state": {"method": "r²SCAN", "program": "dft", "energy_above_hull_meV_per_atom": 0, "magnetic_order": "none"}, "notes_on_the_results": {"notes": ["The interpolation puts a band edge 64 meV beyond every calculated level, which is more than our check allows. So the figures are only a guide, and aren't counted as this crystal's values.", "The bands are r²SCAN's, corrected by a fit to HSE06's own levels at 34 k-points. Near the edges the fit misses a point that is left out of it by about 6 meV, on average.", "The bands have a gap of 1.58 eV, against a gap of 1.12 eV in r²SCAN with spin–orbit coupling.", "Within 0.3 eV of their bottom, the conduction bands have minima at Γ (one valley), at Γ (one valley, 0.10 eV higher) and at the zone-boundary point k = (1, 0, −0.5) (one valley, 0.23 eV higher). Here k is in the reciprocal axes of the conventional cell. Valleys with a barrier of under 15 meV between them count as one.", "The undoped values hang on the gap, and the coefficient above all on the assumption that electrons and holes have the same relaxation time. At 900 K they hold only for a perfect crystal, since a real one's defects can outnumber so few carriers. At 300 and 600 K the gap is too wide for the sums to give them.", "The highest power factor is sought among the dopings of 10¹⁷ to 10²¹ per cm³ that give the coefficient the carriers' own sign, and leave the Fermi level within 0.5 eV of the gap. At 300 K it is still rising at one of those limits. At 300 K its coefficient is under 100 μV/K in size, so the carriers' own conduction of heat would leave a poor thermoelectric."]}, "run_times": {"this_property": ["r²SCAN+SOC single point with band energies, 9 runs (48 atoms, 24 k-points): from 15 s (bands at 5 k-points) to 2.3 min (bands at 54 k-points) on 16 vCPUs, summing to 7.5 min.", "Gaussian-process model of a hybrid's correction to the bands, 3 runs: 2 to 3 s each on 4 vCPUs (AMD EPYC), summing to 7 s.", "HSE06+SOC single point with band energies, 3 runs (48 atoms, 9 k-points, light settings): from 2.5 min (bands at 9 k-points) to 2.8 min (bands at 12 k-points) on 32 vCPUs (Intel Xeon), summing to 7.8 min.", "BoltzTraP2, band interpolation and Boltzmann transport (48 atoms, 17 bands, 349 irreducible k-points): 6 s on 4 vCPUs (AMD EPYC).", "BoltzTraP2, band interpolation and search for valleys (48 atoms, 17 bands, 349 irreducible k-points): 3 s on 4 vCPUs (AMD EPYC).", "Together these used 6.2 vCPU-hours."]}}